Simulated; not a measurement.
{"formula": "CsH3Se2O8", "space_group": "P2_1/c", "property": "orbital make-up of the electronic states", "method": {"name": "r²SCAN, with Löwdin's projections of the states", "program": "our DFT code", "known_error": "In our tests on 61 crystals, our DFT code and VASP agreed within 0.05 eV on a centre and 1 point on a share nine times in ten, but another choice of orbitals often changes a share by 10 to 60% of itself, and typically moves a centre by 0.1 eV, or by 0.3 for an early metal's d and 0.7 for a metal's p."}, "notes": ["Our DFT code projects the states on free atoms' orbitals, made orthogonal by Löwdin's method, and our own script averages over energy, so counts and shares are approximate.", "A shell's centre is the mean energy of the middle 80% of its filled states, over all its element's atoms, and its marks are the means around their 10% and 90% points. Its count includes its share of the bonds, so a formally empty shell has one too.", "Energies are from the valence-band top, and states are counted down to −12 eV, or −17 for Cs 5p. A shell may have gaps between its marks, so its centre is a mean and needn't be a level. Weight in a distant band can pull a mark far out, and the centre too.", "The shares of the highest filled and the lowest empty state are means over any states that are degenerate with them. Those within 0.3 eV can differ, since a flatter band nearby can outweigh that state.", "The empty d shell of Cs isn't projected on, so the other atoms' shares take in part of that weight.", "These states are calculated without spin–orbit coupling, which would split Cs 5p and Se 4p.", "The remaining notes are on the crystal's structure and ground state.", "The gap in r²SCAN is typically 20 to 30% too narrow, by our tests."], "caution": "Some of these results are doubtful; see the notes after them.", "values": {"filled_shells": {"Cs 5p": {"electrons_per_atom": 6.0, "centre_eV": -4.82, "lower_mark_eV": -5.4, "upper_mark_eV": -3.9}, "H 1s": {"electrons_per_atom": 0.4, "centre_eV": -6.88, "lower_mark_eV": -10.0, "upper_mark_eV": -3.3}, "Se 4p": {"electrons_per_atom": 1.5, "centre_eV": -5.1, "lower_mark_eV": -7.5, "upper_mark_eV": -2.7}, "O 2p": {"electrons_per_atom": 4.9, "centre_eV": -2.11, "lower_mark_eV": -6.3, "upper_mark_eV": -0.3}}, "shares_within_0.3_eV_of_the_valence_band_top_percent": {"O 2p": 98, "the rest": 1}, "shares_within_0.3_eV_of_the_conduction_band_bottom_percent": {"O 2p": 36, "H 1s": 5, "the rest": 59}, "shares_of_the_highest_filled_state_percent": {"O 2p": 99, "the rest": 1}, "shares_of_the_lowest_empty_state_percent": {"O 2p": 32, "H 1s": 5, "the rest": 63}}, "structure": {"cell": {"a": 7.81, "b": 13.019, "c": 8.411, "beta": 93.86}, "sites": [["Cs", "4e", 0.2251, 0.0567, 0.1666], ["H", "4e", 0.0943, 0.7443, 0.5958], ["H", "4e", 0.3316, 0.5473, 0.1129], ["H", "4e", 0.5321, 0.1512, 0.7473], ["Se", "4e", 0.2526, 0.1109, 0.6809], ["Se", "4e", 0.2448, 0.7032, 0.3181], ["O", "4e", 0.0706, 0.7038, 0.1805], ["O", "4e", 0.1072, 0.0701, 0.7911], ["O", "4e", 0.1639, 0.6576, 0.4768], ["O", "4e", 0.2223, 0.2118, 0.5741], ["O", "4e", 0.3041, 0.0167, 0.548], ["O", "4e", 0.3138, 0.679, 0.8422], ["O", "4e", 0.3903, 0.6287, 0.2489], ["O", "4e", 0.4332, 0.1215, 0.8082]], "relaxed_in": "r²SCAN", "starting_structure": "a measured one from the Crystallography Open Database"}, "ground_state": {"method": "r²SCAN", "program": "our DFT code", "energy_above_hull_meV_per_atom": 0, "magnetic_order": "none"}, "notes_on_the_results": {"notes": ["What a shell has below the lowest energy that is counted, as in the 2s bands of N, O and F, is left out, so its count can be short. That limit may run through a band here, so the marks and centres of H 1s may depend on it.", "The highest energy at which Cs 5p holds most of the states is −4.89 eV, with no empty range between that and the next filled states.", "The rest of the states lies in shells that aren't named, such as most elements' outer s, or in no orbital, as between the atoms. At the conduction-band bottom it is so large that the named shells are a poor description. Most metals' empty p shells aren't projected on, so their neighbours' counts and shares take in part of that weight.", "The remaining notes are on the crystal's structure and ground state.", "Learned potentials relaxed some other structures of this formula and put them higher, and DFT didn't calculate them, so one may still be lower."]}, "run_times": {"this_property": ["Our DFT code, r²SCAN single point with density of states (56 atoms, 36 k-points, 245-point k-mesh for the density of states): 2.5 min on 16 vCPUs (AMD EPYC)."]}}